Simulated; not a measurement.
{"formula": "PNF2", "space_group": "Cmc2_1", "property": "core-level shift in X-ray photoemission", "of": {"line": "F 1s", "reference": "LiF, in space group 225"}, "method": {"name": "r²SCAN without spin–orbit coupling, with a core electron taken out of one atom in a supercell of 48 atoms, and the valence electrons relaxed (ΔSCF). Our own script subtracts the reference crystal's result", "program": "VASP 6.6.1, with our DFT code and pydefect 0.10.1 for a charged supercell's images", "known_error": "We have set no line of F against a measurement. Counted from the valence band's top, O's line in four ionic oxides came out 1.1 to 1.4 eV too high in our tests, and any such error in the reference's line makes this shift too low, unless this crystal shares it."}, "notes": ["The hole leaves the supercell charged. The screening part includes a correction of +1.05 eV for its periodic images, with the electrons' permittivity of 2.0 to 2.7 that our DFT code gives in r²SCAN.", "Counted from the valence band's top, as the known error's measurements of such crystals are too, a shift tells as much of that top as of the atom's charge. Counted from the Fermi level, as most spectra are, the line would lie higher by up to that top's real distance from the conduction band. The top is r²SCAN's, whose error differs between kinds of state, so a small shift between two crystals with unlike tops may be the functional's.", "The reference is counted from its valence band's top, so the shift is higher than it would be from its Fermi level, by up to its gap. The reference's hole is corrected for its periodic images, and that is subtracted with it.", "A positive shift is a higher binding energy than the reference's. The initial-state part is from the level's depth in the ground state, and the screening part is positive where the hole is screened less well than in the reference. Satellites, vibrations and surfaces are left out.", "The level's depth is from the crystal's own cell, and the screening part from two runs of the supercell with the same settings, with the hole and without. There the hole's atom is a species of its own, and the others may have softer PAW files.", "The reference was calculated at its measured structure.", "The remaining notes are on the crystal's structure and ground state.", "The gap of a halide in r²SCAN+rVV10 is typically 25 to 35% too narrow, by our tests."], "structure": {"cell": {"a": 8.373, "b": 5.143, "c": 4.907}, "sites": [["P", "4a", 0, 0.144, 0], ["N", "4a", 0, 0.0999, 0.3135], ["F", "8b", 0.1399, 0.3279, 0.9304]], "relaxed_in": "r²SCAN+rVV10", "starting_structure": "a calculated one from the Materials Project"}, "values": {"binding_energy_shift_eV": 3.86, "initial_state_part_eV": 4.14, "screening_part_eV": -0.28, "counted_from": "the valence band's top", "reference_counted_from": "the valence band's top"}, "ground_state": {"method": "r²SCAN+rVV10", "program": "our DFT code", "energy_above_hull_meV_per_atom": 0, "magnetic_order": "none"}, "notes_on_the_results": {"notes": ["Only the shift is given, since we have no measured line of the reference to set a scale."]}, "run_times": {"this_property": ["Our DFT code, r²SCAN DFPT permittivity and Born charges with their ground state, 2 runs: 9 s (8 atoms, 96 k-points, further k-points of its own for the field's response) and 19 s (2 atoms, 8×8×8 k-mesh, 8×8×8 k-mesh for the density and further k-points of its own for the field's response) on 4 vCPUs.", "pydefect, image-charge correction, 2 runs: 2 s each on 4 vCPUs.", "Its runs, timed or not, include those on its reference."]}}